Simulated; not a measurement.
{"formula": "Y6Pt5Au", "space_group": "Cmmm", "property": "Mössbauer parameters", "of": {"nucleus": "197Au"}, "method": {"name": "r²SCAN", "program": "dft", "known_error": "Those of linear gold(I) were 11 to 38% too small, and those of square-planar gold(III) up to 1.9 mm/s off, most of all where the measured one is near zero."}, "notes": ["Spin–orbit coupling is left out, which can move the gradients at and beside Pt and Au. In our tests it moved some heavy elements' by next to nothing, and Bi's in Bi₂Se₃ by over half.", "The line was fitted to shifts from −1.47 to +2.45 mm/s, so one outside that range may be further off."], "caution": "Some of these results are doubtful; see the notes after them.", "values": {"sites": {"Au": {"isomer_shift_mm_per_s": null, "quadrupole_splitting_mm_per_s": -0.15}}}, "structure": {"cell": {"a": 4.944, "b": 14.831, "c": 7.004}, "sites": [["Y", "4k", 0, 0, 0.2447], ["Y", "8n", 0, 0.3311, 0.2475], ["Pt", "2b", 0.5, 0, 0], ["Pt", "4i", 0, 0.1662, 0], ["Pt", "4j", 0, 0.165, 0.5], ["Au", "2c", 0.5, 0, 0.5]], "relaxed_in": "r²SCAN", "starting_structure": "a calculated one from the Alexandria database"}, "ground_state": {"method": "r²SCAN", "program": "dft", "energy_above_hull_meV_per_atom": 74, "magnetic_order": "none"}, "notes_on_the_results": {"notes": ["The parameters are for atoms at rest. Velocities are for the γ ray of 77.3 keV. The splitting has the sign of eQVzz, for the ground level's tabulated quadrupole moment Q of +547 mb (Stone, IAEA, INDC(NDS)-0833, 2021).", "At Au the isomer shift comes out as +6.29 mm/s.", "At Au, a coarser mesh of k-points changes the quadrupole splitting by 0.05 mm/s.", "So its gradient, in 10²¹ V/m², isn't given as a value: Vzz = −1.32 along c and η = 0.60.", "By Löwdin's projections in the DFT code, Au's d orbitals hold 9.60 electrons, and dxy + dx²−y² − (dxz + dyz)/2 − dz² is 0.00, with z along the axis of Vzz. These counts move charge from anions to cations, so they compare only between sites with like neighbours, and to about 0.03 electron. A positive imbalance makes Vzz more positive, but uneven p orbitals, which aren't counted, often outweigh it.", "The isomer shift is against a source in Pt, from the density at the nucleus by a straight line that is fitted to the measured shifts of 12 sites. It misses those by nearly a fifth of their range, so the shift isn't given as a value."]}, "run_times": {"this_property": ["r²SCAN single point with electric field gradients (12 atoms, 756 k-points): 2.3 min on 4 vCPUs (Intel Xeon).", "r²SCAN single point with electric field gradients on a coarser k-mesh as a check (12 atoms, 360 k-points): 71 s on 4 vCPUs (Intel Xeon).", "r²SCAN single point (12 atoms, 360 k-points): 21 s on 16 vCPUs (Intel Xeon).", "Together these used 20 vCPU-minutes."]}}